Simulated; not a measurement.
{"formula": "Rh3Zn5", "space_group": "Cmmm", "property": "electric field gradients and quadrupole couplings", "method": {"name": "r²SCAN", "program": "dft", "known_error": "In our tests on 74 crystals, 83 quadrupole couplings of various elements lay typically 10% from the measured ones, and within 25% four times in five, though small ones can be far off."}, "notes": ["The gradients are for atoms at rest. Vzz is the tensor's principal value of largest size. A coupling is the size of eQVzz/h, for the isotope's tabulated quadrupole moment Q (Stone, IAEA, INDC(NDS)-0833, 2021). A site's number counts its element's sites in the structure's order."], "caution": "Some of these results are doubtful; see the notes after them.", "values": {"sites": {"Rh1": {"Vzz_1e21_V_per_m2": 6.14, "asymmetry": 0.43}, "Rh2": {"Vzz_1e21_V_per_m2": 2.21, "asymmetry": 0.14}, "Zn1": {"Vzz_1e21_V_per_m2": 4.86, "asymmetry": 0.43, "Vzz_axis": "along a", "isotope": "67Zn", "quadrupole_coupling_size_MHz": 14.3, "highest_NQR_line_MHz": 4.16}, "Zn2": {"Vzz_1e21_V_per_m2": 3.91, "asymmetry": 0.05, "Vzz_axis": "towards a neighbouring Zn", "isotope": "67Zn", "quadrupole_coupling_size_MHz": 11.5, "highest_NQR_line_MHz": 3.45}, "Zn3": {"Vzz_1e21_V_per_m2": 2.25, "asymmetry": 0.11, "Vzz_axis": "along c", "isotope": "67Zn", "quadrupole_coupling_size_MHz": 6.65, "highest_NQR_line_MHz": 1.99}}}, "structure": {"cell": {"a": 6.336, "b": 8.146, "c": 4.15}, "sites": [["Rh", "2a", 0, 0, 0], ["Rh", "4j", 0, 0.2715, 0.5], ["Zn", "2b", 0.5, 0, 0], ["Zn", "4e", 0.25, 0.25, 0], ["Zn", "4h", 0.2249, 0, 0.5]], "relaxed_in": "r²SCAN", "starting_structure": "a calculated one from the Alexandria database"}, "ground_state": {"method": "r²SCAN", "program": "dft", "energy_above_hull_meV_per_atom": 3, "magnetic_order": "none"}, "notes_on_the_results": {"notes": ["At Rh1 and Rh2, a coarser mesh of k-points may change the gradient by up to a quarter, or by 0.04 × 10²¹ V/m² where it is small."]}, "run_times": {"this_property": ["r²SCAN single point with electric field gradients, 2 runs (8 atoms): 14 s (1,800 k-points) and 16 s (3,840 k-points) on 16 vCPUs (AMD EPYC)."]}}